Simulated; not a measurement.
{"formula": "CuMnCl5", "space_group": "C2/c", "property": "effective masses", "method": {"name": "r²SCAN+U+rVV10 without spin–orbit coupling or phonons, as the bare bands' conductivity masses, averaged over each edge's carriers at 300 K", "program": "The DFT code and BoltzTraP2 26.3.1", "known_error": "Our tests don't cover masses that fail their checks, or that are from a gap under 0.1 eV."}, "notes": ["These masses can depend strongly on the U, and with the same U two codes differed by a quarter in one of our tests. Real carriers in such a crystal may hop as small polarons, which are left out.", "The remaining notes are on the crystal's structure and ground state.", "r²SCAN binds monovalent Cu in halides too weakly against divalent Cu and the metal, by 0.3 to 0.5 eV for each Cu atom in our tests against measurement. So it makes the real CuCl, CuBr and CuI unstable, and halides with less Cu too stable.", "r²SCAN+U+rVV10 can choose the wrong magnetic order, or give one to a crystal that really has none."], "caution": "Some of these results are doubtful; see the notes after them.", "values": {"electron_mass_mₑ": null, "hole_mass_mₑ": null}, "structure": {"cell": {"a": 6.576, "b": 11.561, "c": 8.899, "beta": 110.64}, "sites": [["Cu", "4e", 0, 0.2314, 0.25], ["Mn", "4c", 0.25, 0.25, 0], ["Cl", "4e", 0, 0.8342, 0.25], ["Cl", "8f", 0.0363, 0.3591, 0.4468], ["Cl", "8f", 0.1651, 0.1012, 0.1386]], "relaxed_in": "r²SCAN+U+rVV10 (U = 1.7 eV on Mn)", "starting_structure": "a calculated one from the Alexandria database"}, "ground_state": {"method": "r²SCAN+U+rVV10", "program": "dft", "energy_above_hull_meV_per_atom": 58, "magnetic_order": "ferrimagnetic", "kind_of_order_is_decided_in_this_method": false}, "notes_on_the_results": {"notes": ["Carrier masses, by BoltzTraP2 on the DFT code's bands in r²SCAN+U+rVV10 without spin–orbit coupling, whose gap is 0.05 eV. They are averaged over the carriers in all of a band edge's valleys at 300 K, with one relaxation time. Below, k is in the reciprocal axes of the conventional cell. The figures in these notes are only a guide, and aren't given as values.", "Electrons, whose edge lies at the zone-boundary point k = (0, 1, 0): 1.97 mₑ along b, 1.98 at 3° from [10−1] and 6.88 at 21° from [101], with a harmonic mean of 2.59. Within the layers the mass runs from 1.98 mₑ at 3° from [10−1] to 6.88 at 21° from [101], with a harmonic mean of 3.07. Their density-of-states mass, that of one band with both spins which would hold as many carriers as all their valleys do, is 2.44 mₑ. At the edge's own wavevector, the next band of its spin lies 0.42 eV higher. Among the states within 0.1 eV of the edge, that vertical distance falls to about 0.12 eV. The other spin's edge lies about 2.79 eV higher.", "Holes, whose edge lies at Γ: 2.15 mₑ at 15° from the normal to the ab plane, 5.88 along b and 10.5 at 15° from a, with a harmonic mean of 4.10. Within the layers the mass runs from 2.15 mₑ at 15° from the normal to the ab plane to 10.5 at 15° from a, with a harmonic mean of 3.56. Their density-of-states mass, that of one band with both spins which would hold as many carriers as all their valleys do, is 3.08 mₑ. At the edge's own wavevector, the next band of its spin lies 0.61 eV lower. Among the states within 0.1 eV of the edge, that vertical distance falls to about 0.32 eV. The other spin's edge lies about 0.53 eV lower.", "With a gap under 0.1 eV the masses are unsure, since a slight error in the levels could close it, or change a light mass greatly.", "The remaining notes are on the crystal's structure and ground state.", "The magnetic order is undecided, since the lowest states are too close to rank with confidence.", "The crystal has moments on Cu, which has no U, and in our tests on such compounds so narrow a gap in r²SCAN+U+rVV10 was typically a seventh of HSE06's."]}, "run_times": {"this_property": ["r²SCAN+U+rVV10 single point with band energies, 7 runs (14 atoms, 320 k-points, spin-polarised): from 26 s (bands at 1 k-point) to 79 s (bands at 297 k-points) on 16 vCPUs (Intel Xeon), summing to 6.0 min.", "BoltzTraP2, band interpolation and Boltzmann transport (14 atoms, 5 bands, 694 irreducible k-points): 19 s on 4 vCPUs (AMD EPYC).", "Together these used 98 vCPU-minutes."]}}